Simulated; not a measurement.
{"material": "amorphous SiO₂/largely crystalline HfO₂ with an oxide layer of 50% Al and 50% Ge", "family": "dipole layers between amorphous silica and largely crystalline hafnia", "design": {"dopant": "Ge", "codopant": "Al", "share": 50}, "added_cations_1e14_per_cm2": {"Al": 3.63, "Ge": 3.63}, "method": "Learned potentials made this structure. NEP89 quenched the two films, and PET-MAD relaxed them, and then, with every mass set to 25 u, melted the middle of the stack at 5000 K, held it at 3200 K for 4.5 ps, cooled it to 1400 K in 9 ps and then to 100 K, and relaxed it. r²SCAN at 500 eV (PAW, Γ point, dipole correction) then relaxed it for up to 12 steps, towards 0.12 eV/Å. Atoms tagged 0 stayed where the potentials put them, and those tagged 2 moved as one body. The undoped stacks' and crystalline oxides' values were calculated beforehand in the DFT code, with the same PAW files. A threshold shift is the vacuum step of a blank, which is the same stack with a layer of HfO₂, less this stack's.", "check_against_measurements": "This method missed its check: for six elements, differences between mean shifts were 0.32 V off, where 0.25 was allowed and predicting no change gives 0.44. That supports a large change's direction, and not its size. The other quantities are unchecked. Measured with Al alone, in other stacks: +40 mV for each 10¹⁴/cm² (Suarez-Segovia et al., IEEE Electron Device Letters), and +0.12 V for 0.56 nm of its oxide (Zheng et al., IEEE Transactions on Electron Devices, 2022). No measured shift was compared for Ge.", "limits": "There is no silicon channel, gate metal or fixed charge, and the layer was put at the interface by hand. The potentials have no explicit long-range electrostatics. PET-MAD's energies favour large dipoles more than r²SCAN's do, so it probably exaggerates differences between layers. The slab's free faces can set its gap. The melt's height is fixed by an assumed volume for each oxide, which the added thickness mostly repeats.", "note": "This is one small glass. Its step scatters from glass to glass by 0.6 to 1.2 V, depending on the layer, so only the mean of many is a prediction. A state's shares are as the DFT code divides it among the atoms, and another division would give other shares.", "zero_of_the_shifts": "The blank only adds HfO₂ to HfO₂, which should shift nothing, yet its vacuum step lies 0.26 ± 0.05 V from that of the stack with no layer, for an unknown cause. So the zero of these shifts is unsure by about that much, and those from the blank were mostly more negative than the measured ones.", "threshold_shift_of_all_cells_V": {"mean": 0.237, "standard_error": 0.084, "cells": 124, "mean_from_the_stack_with_no_layer": 0.502}, "r2SCAN": {"vacuum_step_hafnia_less_silica_eV": -3.467, "slab_gap_eV": 3.119, "highest_filled_state_shares": {"O": 0.96, "Si": 0.04, "Hf": 0.0, "Al": 0.0, "Ge": 0.0}, "lowest_empty_state_shares": {"O": 0.42, "Si": 0.0, "Hf": 0.58, "Al": 0.0, "Ge": 0.0}, "threshold_shift_V": 1.69, "largest_force_left_eV_per_angstrom": 0.102, "dopants": {"Al": {"effective_coordination_number": 3.99, "oxygen_bond_angstrom": 1.763, "share_of_its_oxygens_on_Si": 0.53, "share_of_its_oxygens_on_Hf": 0.4}, "Ge": {"effective_coordination_number": 4.04, "oxygen_bond_angstrom": 1.78, "share_of_its_oxygens_on_Si": 0.4, "share_of_its_oxygens_on_Hf": 0.47}}, "Si_O_Si_bridges": 40, "oxygens_on_one_Si": 17, "O_O_bonds": 0}, "structure_from_the_learned_potentials": {"cell_angstrom": [10.5, 10.5, 29.0], "elements": "O O Si O Si Si Si O O O O Si O O O O O O O Si O Si O Si O Si Si O O Si O Si O O O O O Si O O Si O Si Si O O Si O O O O Si Si O O O Si O Si O O O O O O O O Si O Si Si O O O O O Hf O O Hf Hf Hf O O Hf O O O O O Hf O O Hf Hf Hf Hf O O O O O Hf O Hf O O O Hf O O O O O O O Hf Hf Hf Hf Hf O Hf Hf O O O O O O Hf O O Hf O O O Hf O O Hf O O O Al Al Ge O O O O Ge Al Al O O O O O O O Ge O Ge O O", "tags": "1010111001001001011010101001001001000011101110100000010011100111011000101121211111112112222112121211112112212112222211111121211111112111122111111111111111111111111111", "positions_angstrom": [[3.608, 1.251, 9.887], [4.858, 1.587, 7.571], [4.864, 6.705, 9.463], [4.294, 5.002, 6.649], [7.823, 3.958, 12.767], [5.724, 2.809, 11.268], [0.286, 4.207, 15.961], [9.667, 4.363, 6.054], [8.791, 8.791, 8.197], [4.855, 1.474, 12.372], [9.619, 6.216, 7.717], [8.195, 3.984, 6.675], [3.786, 5.844, 10.306], [8.882, 0.385, 5.102], [7.023, 5.058, 6.318], [8.47, 3.55, 11.298], [2.601, 3.229, 5.838], [7.202, 9.572, 11.106], [6.315, 3.914, 10.124], [2.325, 1.642, 5.939], [9.754, 5.071, 16.848], [7.65, 1.052, 5.948], [8.97, 0.485, 9.695], [9.894, 7.629, 8.453], [4.608, 5.899, 12.766], [5.708, 5.776, 6.906], [1.197, 8.036, 6.178], [10.34, 5.339, 11.914], [0.794, 8.129, 7.775], [0.125, 5.529, 6.623], [5.826, 7.514, 10.438], [8.999, 10.402, 8.203], [2.305, 1.253, 7.542], [0.566, 2.772, 12.723], [0.942, 1.291, 5.196], [7.701, 0.554, 7.5], [5.988, 5.991, 8.494], [3.509, 1.893, 8.448], [4.571, 9.441, 11.556], [8.881, 7.511, 12.121], [3.721, 5.017, 11.694], [0.524, 9.231, 5.325], [8.176, 8.296, 16.319], [7.874, 0.506, 10.901], [7.689, 5.417, 13.329], [8.339, 3.732, 8.271], [0.787, 4.432, 12.859], [3.242, 3.494, 8.458], [4.696, 9.592, 7.014], [5.389, 7.23, 6.245], [7.774, 2.646, 5.895], [4.857, 0.524, 6.313], [4.173, 8.086, 6.922], [8.389, 5.721, 10.117], [3.883, 7.493, 8.416], [3.593, 0.827, 5.33], [7.882, 4.213, 9.835], [6.239, 7.999, 13.045], [9.484, 6.48, 11.09], [1.544, 5.079, 7.283], [6.196, 0.616, 5.415], [8.817, 0.823, 12.173], [2.25, 4.783, 12.313], [10.3, 7.356, 9.993], [0.556, 6.672, 5.557], [6.648, 1.548, 10.674], [1.423, 10.132, 14.816], [10.387, 0.167, 5.682], [2.803, 8.039, 6.062], [2.924, 4.26, 7.053], [5.952, 8.647, 11.581], [10.269, 0.291, 7.293], [5.146, 2.901, 20.309], [8.514, 0.967, 21.092], [6.132, 4.513, 22.074], [4.04, 9.72, 17.379], [1.858, 6.26, 23.051], [5.014, 6.256, 20.655], [2.353, 0.185, 12.348], [1.735, 6.508, 19.269], [8.272, 2.1, 15.795], [1.938, 2.684, 18.81], [6.624, 1.469, 14.899], [8.512, 7.893, 21.017], [9.543, 1.011, 22.828], [7.594, 2.738, 19.47], [0.645, 0.806, 19.461], [6.131, 1.013, 22.081], [8.329, 2.761, 23.175], [3.187, 8.011, 23.012], [7.02, 6.266, 21.456], [6.994, 9.387, 16.533], [2.531, 4.589, 19.491], [1.858, 9.757, 23.054], [4.131, 8.033, 21.188], [7.021, 2.762, 21.456], [3.795, 1.18, 16.639], [8.327, 6.255, 23.171], [5.408, 7.811, 18.282], [7.284, 5.738, 19.402], [8.983, 0.934, 17.363], [3.12, 8.08, 19.354], [9.544, 4.512, 22.816], [4.06, 0.349, 14.712], [5.891, 3.135, 18.281], [3.183, 1.009, 23.002], [0.106, 2.753, 22.112], [5.692, 1.235, 17.672], [7.021, 9.763, 21.459], [8.593, 4.479, 21.074], [2.594, 6.378, 21.186], [8.326, 9.757, 23.182], [0.105, 6.259, 22.115], [0.105, 9.757, 22.124], [6.13, 8.013, 22.083], [0.818, 4.506, 23.888], [3.988, 4.548, 21.142], [4.073, 1.035, 21.172], [6.043, 9.772, 18.17], [8.934, 4.609, 18.603], [3.508, 4.826, 16.546], [5.358, 5.022, 17.594], [9.543, 8.011, 22.824], [9.265, 8.016, 19.053], [3.185, 4.513, 23.0], [3.041, 8.159, 13.736], [3.242, 1.047, 19.287], [2.766, 9.816, 21.223], [7.739, 9.668, 19.388], [2.756, 6.51, 17.495], [0.327, 0.04, 16.315], [5.208, 9.805, 20.371], [0.817, 1.011, 23.898], [9.287, 1.42, 19.232], [4.709, 7.203, 15.795], [1.657, 4.069, 16.911], [10.322, 3.166, 18.986], [1.856, 2.758, 23.049], [0.816, 8.006, 23.896], [9.513, 8.896, 17.095], [2.052, 9.837, 19.047], [1.837, 1.333, 17.122], [9.525, 0.698, 14.702], [2.703, 2.707, 21.169], [6.361, 6.398, 18.045], [7.761, 7.168, 13.372], [5.156, 1.818, 14.051], [0.537, 4.762, 14.453], [0.58, 8.419, 19.659], [10.238, 2.703, 15.926], [1.481, 9.229, 17.318], [4.056, 6.81, 14.165], [3.893, 7.91, 17.261], [3.764, 0.428, 11.365], [8.649, 3.043, 13.88], [7.58, 3.51, 17.152], [6.344, 3.255, 12.777], [4.304, 2.783, 15.31], [8.384, 7.722, 14.895], [3.809, 2.997, 17.759], [7.895, 7.118, 17.479], [9.77, 1.725, 13.253], [4.25, 3.539, 11.365], [2.782, 9.872, 13.785], [10.174, 6.167, 19.14], [3.113, 5.444, 14.805]]}, "structure_after_r2SCAN": {"cell_angstrom": [10.5, 10.5, 29.0], "elements": "O O Si O Si Si Si O O O O Si O O O O O O O Si O Si O Si O Si Si O O Si O Si O O O O O Si O O Si O Si Si O O Si O O O O Si Si O O O Si O Si O O O O O O O O Si O Si Si O O O O O Hf O O Hf Hf Hf O O Hf O O O O O Hf O O Hf Hf Hf Hf O O O O O Hf O Hf O O O Hf O O O O O O O Hf Hf Hf Hf Hf O Hf Hf O O O O O O Hf O O Hf O O O Hf O O Hf O O O Al Al Ge O O O O Ge Al Al O O O O O O O Ge O Ge O O", "tags": "1010111001001001011010101001001001000011101110100000010011100111011000101121211111112112222112121211112112212112222211111121211111112111122111111111111111111111111111", "positions_angstrom": [[3.648, 1.221, 9.868], [4.858, 1.587, 7.571], [4.868, 6.709, 9.44], [4.294, 5.002, 6.649], [7.889, 3.95, 12.751], [5.75, 2.778, 11.214], [0.543, 4.105, 15.87], [9.667, 4.363, 6.054], [8.791, 8.791, 8.197], [4.974, 1.446, 12.282], [9.619, 6.216, 7.717], [8.195, 3.984, 6.675], [3.803, 5.792, 10.216], [8.882, 0.385, 5.102], [7.023, 5.058, 6.318], [8.504, 3.562, 11.279], [2.601, 3.229, 5.838], [7.13, 9.61, 11.268], [6.333, 3.938, 10.148], [2.325, 1.642, 5.939], [9.98, 4.971, 16.714], [7.65, 1.052, 5.948], [8.974, 0.407, 9.725], [9.894, 7.629, 8.453], [4.711, 5.885, 12.6], [5.708, 5.776, 6.906], [1.197, 8.036, 6.178], [10.322, 5.381, 11.948], [0.794, 8.129, 7.775], [0.125, 5.529, 6.623], [5.774, 7.566, 10.448], [8.999, 10.402, 8.203], [2.305, 1.253, 7.542], [0.61, 2.781, 12.567], [0.942, 1.291, 5.196], [7.701, 0.554, 7.5], [5.988, 5.991, 8.494], [3.509, 1.893, 8.448], [4.515, 9.411, 11.745], [8.77, 7.508, 12.034], [3.764, 4.993, 11.608], [0.524, 9.231, 5.325], [8.416, 8.31, 16.211], [7.857, 0.495, 10.895], [7.669, 5.384, 13.354], [8.339, 3.732, 8.271], [0.848, 4.432, 12.764], [3.242, 3.494, 8.458], [4.696, 9.592, 7.014], [5.389, 7.23, 6.245], [7.774, 2.646, 5.895], [4.857, 0.524, 6.313], [4.173, 8.086, 6.922], [8.391, 5.721, 10.096], [3.883, 7.493, 8.416], [3.593, 0.827, 5.33], [7.893, 4.215, 9.812], [6.159, 7.895, 13.119], [9.475, 6.485, 11.058], [1.544, 5.079, 7.283], [6.196, 0.616, 5.415], [8.77, 0.885, 12.168], [2.275, 4.817, 12.183], [10.32, 7.358, 9.993], [0.556, 6.672, 5.557], [6.692, 1.566, 10.562], [1.672, 10.258, 14.768], [10.387, 0.167, 5.682], [2.803, 8.039, 6.062], [2.924, 4.26, 7.053], [5.905, 8.627, 11.643], [10.269, 0.291, 7.293], [5.418, 2.916, 20.212], [8.785, 1.001, 20.986], [6.413, 4.539, 21.954], [4.292, 9.706, 17.248], [2.138, 6.285, 22.93], [5.287, 6.279, 20.553], [2.391, 0.223, 12.329], [2.016, 6.524, 19.124], [8.437, 2.065, 15.72], [2.211, 2.705, 18.693], [6.778, 1.465, 14.857], [8.802, 7.913, 20.897], [9.823, 1.036, 22.708], [7.867, 2.771, 19.365], [0.904, 0.826, 19.357], [6.411, 1.038, 21.961], [8.609, 2.786, 23.055], [3.468, 8.037, 22.892], [7.301, 6.291, 21.335], [7.244, 9.409, 16.448], [2.814, 4.616, 19.376], [2.138, 9.782, 22.934], [4.402, 8.057, 21.063], [7.302, 2.787, 21.336], [4.053, 1.185, 16.518], [8.607, 6.281, 23.051], [5.686, 7.817, 18.194], [7.552, 5.77, 19.293], [9.164, 0.94, 17.296], [3.39, 8.098, 19.24], [9.825, 4.537, 22.696], [4.263, 0.408, 14.605], [6.124, 3.146, 18.18], [3.464, 1.034, 22.882], [0.387, 2.778, 21.992], [5.952, 1.241, 17.574], [7.302, 9.788, 21.339], [8.884, 4.505, 20.957], [2.864, 6.397, 21.071], [8.607, 9.782, 23.061], [0.386, 6.284, 21.995], [0.385, 9.782, 22.004], [6.411, 8.038, 21.962], [1.098, 4.532, 23.768], [4.252, 4.581, 21.016], [4.344, 1.053, 21.051], [6.29, 9.788, 18.073], [9.188, 4.605, 18.48], [3.784, 4.826, 16.366], [5.606, 5.026, 17.511], [9.823, 8.037, 22.704], [9.551, 8.02, 18.906], [3.466, 4.538, 22.88], [3.223, 8.184, 13.936], [3.521, 1.054, 19.183], [3.04, 9.834, 21.122], [7.991, 9.692, 19.298], [3.031, 6.532, 17.37], [0.557, 0.184, 16.203], [5.475, 9.826, 20.266], [1.098, 1.037, 23.777], [9.553, 1.434, 19.131], [5.056, 7.113, 15.712], [1.928, 4.066, 16.794], [10.583, 3.179, 18.868], [2.137, 2.784, 22.928], [1.097, 8.031, 23.776], [9.747, 8.908, 16.976], [2.306, 9.851, 18.921], [2.128, 1.381, 17.039], [9.661, 0.678, 14.593], [2.972, 2.731, 21.062], [6.623, 6.399, 17.91], [7.776, 7.125, 13.358], [5.365, 1.896, 13.935], [0.743, 4.682, 14.376], [0.85, 8.412, 19.549], [10.523, 2.575, 15.856], [1.664, 9.326, 17.224], [4.391, 6.871, 14.03], [4.205, 7.887, 17.117], [3.792, 0.432, 11.343], [8.778, 3.073, 13.85], [7.799, 3.514, 17.04], [6.414, 3.197, 12.764], [4.526, 2.855, 15.218], [8.537, 7.742, 14.775], [4.076, 3.002, 17.668], [8.151, 7.107, 17.344], [9.857, 1.726, 13.158], [4.279, 3.497, 11.36], [2.991, 9.884, 13.702], [10.45, 6.171, 18.962], [3.374, 5.512, 14.674]]}, "run_times": ["melt and quench of 2 cells with the learned potential PET-MAD, 64 runs (166 atoms): 2,075 to 5,449 s each on 4 vCPUs (AMD EPYC, Intel Xeon).", "r²SCAN relaxation, 128 runs (166 atoms): 101 to 726 s each on 16 vCPUs (AMD EPYC, Intel Xeon).", "HSE06 single point, 4 runs (166 atoms): 355 to 490 s each on 16 vCPUs (AMD EPYC)."]}